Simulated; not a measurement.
{"formula": "TbBi2O4Br", "space_group": "P4/mmm", "property": "point defect", "of": {"defect": "Bi on Tb's site"}, "method": {"name": "r²SCAN supercell at one k-point, searched from several starting structures in PBEsol, relaxed in VASP, given its energies by single points in our DFT code, corrected for its size, and set against HSE06's band edges", "program": "VASP 6.6.1 for the supercells' structures, with our DFT code for their energies, our DFT code for the band edges and the permittivity, and pydefect 0.10.1 for the correction", "known_error": "This sort of defect wasn't checked systematically, but donors' levels deeper than 0.1 eV were 0.4 eV from measured ones on average, and anion vacancies' 0.6 eV; formation energies were 0.5 eV off for Schottky and Frenkel pairs, nearly all in halides, and a like calculation of neutral oxygen vacancies was 0.8 eV off. All those tests but the oxygen vacancies' had VASP's energies for the supercells, and not our DFT code's. The cells weren't relaxed again in our DFT code, which would usually change the energies only slightly. A capture's relaxation and emission peak are more sensitive to that."}, "notes": ["Charges from +2 to 0 were calculated, in a supercell of 64 atoms whose images lie 11.0 Å apart. There, at one mean-value k-point, away from Γ, VASP relaxed nine defect structures with PBEsol, and then, with r²SCAN, the best at each charge that the defect held. A relaxation stops, often at its first step in the second functional, once it is predicted to gain under 4 meV more in the first or 8 meV in the second, and that gain is counted. One that runs out of steps may have up to 50 meV left. The size correction (after Kumagai and Oba) uses a static permittivity of 16 to 28 by axis.", "The competing phases have Tb only as trivalent, so a real phase with another valence could raise the defect's least cost.", "The remaining notes are on the crystal's structure and ground state.", "Tb is calculated as trivalent, with its 4f electrons held in the core, so their moment and levels are left out. Its PAW file is pslibrary's, regenerated with an added f projector that was set by agreement with VASP.", "Tb's filled 4f level can really lie above the anions' bands, and narrow the gap greatly.", "The gap in r²SCAN is typically 20 to 30% too narrow, by our tests.", "With spin–orbit coupling a gap in r²SCAN is usually too narrow, so it needn't be nearer the real one than the gap without.", "The ground state's values with spin–orbit coupling are our DFT code's without it, plus the changes that VASP finds in r²SCAN, since our DFT code can't add it with our PAW files that hold 4f electrons in the core."], "caution": "Some of these results are doubtful; see the notes after them.", "values": {"host_band_gap_eV": 2.27, "stable_charges": [2, 1, 0], "further_charges_may_be_stable": true, "transition_levels": [{"charges": "+2/+1", "above_valence_band_eV": 0.56, "below_conduction_band_eV": 1.72}, {"charges": "+1/0", "above_valence_band_eV": 0.58, "below_conduction_band_eV": 1.69}], "formation_energy_with_fermi_level_at_valence_band_top_eV": {"+2": -1.07, "+1": -0.51, "0": 0.07}, "formation_energy_with_fermi_level_in_mid_gap_eV": 0.07, "growth_for_these_energies": {"favours_the_defect": "most", "chemical_potentials_from_elements_at_0_K_eV": {"Bi": 0.0, "Tb": -7.06}, "in_equilibrium_with": ["solid Bi₅O₇Br from the Materials Project", "solid Bi₂₄O₃₁Br₁₀ from the Materials Project"]}, "opposite_growth": {"chemical_potentials_from_elements_at_0_K_eV": {"Bi": 0.0, "Tb": -5.85}, "in_equilibrium_with": ["solid Tb₃O₄Br (structure by analogy)"], "adds_to_formation_energy_eV": 1.21}, "unpaired_electrons_outside_4f_shells": {"+2": 0, "+1": 1, "0": 0}, "capture_of_a_carrier": {"charge_before": 1, "captures": "electron", "zero_phonon_line_eV": 1.69, "relaxation_energy_eV": null, "mean_phonon_energy_meV": null, "huang_rhys_factor": null, "classical_barrier_to_nonradiative_capture_eV": null, "emission_peak_if_radiative_eV": null, "emission_width_at_300_K_eV": null}}, "structure": {"cell": {"a": 3.886, "c": 9.265}, "sites": [["Tb", "1a", 0, 0, 0], ["Bi", "2h", 0.5, 0.5, 0.2683], ["O", "4i", 0, 0.5, 0.1497], ["Br", "1b", 0, 0, 0.5]], "relaxed_in": "r²SCAN", "starting_structure": "a measured one from the Crystallography Open Database"}, "ground_state": {"method": "r²SCAN", "program": "our DFT code", "energy_above_hull_meV_per_atom": 0, "magnetic_order_without_4f_moments": "none"}, "notes_on_the_results": {"notes": ["Aligned by the mean electrostatic potential, HSE06's valence-band top lies 0.41 eV below r²SCAN's, and its conduction-band bottom 0.13 eV above r²SCAN's, whose gap is 1.74 eV with the supercell's settings. These values leave out spin–orbit coupling, which narrows the ground state's gap by 0.18 eV. The 4f electrons of Tb are held in the core, so any band edge, level or trapping that they would bring is left out. Unless it is said below, a deep level stays put while those edges move, so its depth changes by that edge's shift.", "The formation energies and levels are from single points in our DFT code with r²SCAN, at the same k-point, on the structures that VASP relaxed: the perfect cell's and the defect's at charges of +2, +1 and 0. The elements' energies are our DFT code's too, as the chemical potentials are. The structures, the spins, the orbitals that decide which states count and the relaxation that follows a capture are VASP's. So are r²SCAN's own gap and band edges above. Our DFT code holds the 4f electrons of Tb in the core too, with an f projector that was set by agreement with VASP.", "At a charge of +2, it has 8 O at 2.28 Å, where Tb had 8 O at 2.39 Å. At a charge of +1, with one unpaired electron, it has 8 O at 2.38 Å, where Tb had 8 O at 2.39 Å. At a charge of 0, it has 8 O at 2.45 Å, where Tb had 8 O at 2.39 Å.", "At a charge of +1 the defect can capture an electron from the conduction-band bottom, which frees 1.69 eV. The energy that the atoms then give to phonons is too sensitive to the small forces that were left on the initial structure, so it isn't given, and nor is what follows from it. Any error in HSE06's gap passes into these energies.", "No run was made at a negative charge, since the search stops where PBEsol shows no level of the defect's own for more electrons, so such a state isn't ruled out.", "Br₂ and O₂ are taken as no richer than at 1000 K and 1 bar, and all else is at 0 K. With the Fermi level less than 0.53 eV above the valence-band top its energy is below zero, so it would form until it had pushed the Fermi level back.", "The charge +1 is stable by only 0.01 eV, which is within this method's error, so it may not be stable at all. Only the nearest neighbours are listed, so longer bonds may be left out.", "The remaining notes are on the crystal's structure and ground state.", "The ground state's band edges weren't searched for again with spin–orbit coupling, so its gap with that may be too wide."]}, "run_times": {"this_property": ["Our DFT code, r²SCAN single point, 2 runs (8 atoms): 11 s (72 k-points) and 13 s (256 k-points) on 4 vCPUs (Intel Xeon).", "Our DFT code, HSE06 single point with band energies (8 atoms, 72 k-points, bands at 2 k-points): 33 s on 16 vCPUs (Intel Xeon).", "Our DFT code, r²SCAN single point with band energies (8 atoms, 128 k-points, bands at 4 k-points): 14 s on 4 vCPUs (Intel Xeon).", "Our DFT code, r²SCAN DFPT Γ-point phonons, permittivity and Born charges with their ground state (8 atoms, 100 k-points, 400-point k-mesh for the field's response in a reduced basis, 1,176-point k-mesh for the sum of the electric susceptibility): 80 s on 16 vCPUs (AMD EPYC).", "pydefect, finite-size charge corrections, 8 runs: 1 to 2 s each on 4 vCPUs (AMD EPYC), summing to 14 s.", "Our DFT code, r²SCAN single point, 4 runs (64 atoms, 1 k-point): from 10 s (charged cell) to 16 s (spin-polarised, charged cell) on 16 vCPUs (Intel Xeon), summing to 48 s.", "Its runs, timed or not, include those on the perfect crystal, and any on an element, but not those behind its hull of competing phases."]}}